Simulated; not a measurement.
{"fragment": "IrCp(CO)2", "formula": "IrC7H5O2", "covered_by": "O*, 12 in the cell, or 7.4 a nm²", "abbreviations": {"Cp": "cyclopentadienyl, C5H5"}, "face": "Ir(111)", "about": "Part of a network of reactions for the thermal atomic layer deposition of Ir on itself. The slab was cut from the crystal at rev-vdW-DF2's lattice (a = 3.859 Å), and is 11.1 Å thick, with its lowest 67% of atoms held. In rev-vdW-DF2's tests of this slab with Cl, CO and an adatom, a finer k-mesh than the energies' moved an energy of adsorption by up to 0.02 eV (1.0%), a wider cell (where the site was the same) by 0.05 eV (2.3%), and more held layers by 0.06 eV (2.9%), where the percentages are of those energies' mean size.", "method": "Plane-wave PAW DFT in our DFT code. rev-vdW-DF2 made the structures and vibrations, from starts that learned potentials proposed, and r²SCAN+rVV10, optB88-vdW and RPBE are single points on those structures. optB88-vdW is close kin to rev-vdW-DF2, so their agreement shows little. RPBE has no dispersion, so it binds large fragments too weakly, to the slab and to each other. A star marks what is adsorbed. Energies are electronic, with no zero-point energy unless they say so. PET-MAD ran with D3 dispersion. The slab is Ir150, with its lowest 100 atoms held, in a cell of 1.61 nm² by 30 Å, with a dipole correction. Its k-mesh is 2×2 shifted for structures and 3×3 shifted for energies, which are extrapolated from a Gaussian smearing of 0.2 eV. Each energy had a search for lower electronic states. rev-vdW-DF2's also tested for a magnet, and the other methods have spin only where it found one. In a bond or a structure the slab's atoms are marked (s) and the layer's (l), and z is from the slab's highest atom under the layer alone. Atoms count as bonded within 1.22 times the sum of their covalent radii plus 0.1 Å, and hollows of different stacking aren't told apart. Wavenumbers are with the slab held still, so by the reduced mass the stretch of a bond to one of its atoms is too low, by up to about half where that atom is much the lighter. The layer is held still too, so the stretch of a heavy atom's bond to one of its light atoms can be several times too low. The layer's copies are spectators, and whatever the equation names is added to them. Every structure has that same count, which stay whole on the slab but are arranged anew, and its energy is taken against the layer alone, as its own search arranged it, which needn't be the lowest way. What is added can squeeze the spectators into the rest of a small cell, which can cost more than on a wide face at this coverage. Only a metal atom that is added, bare or in a complex, may bond to spectators, and not if one of its ligands is their like. Any other bond to one counts as another species, and so as another step. Whether such a layer would form, or last at a process's temperature, isn't tested here.", "the_layer_alone_in_rev-vdW-DF2": {"copies_by_their_bonds": {"O to 3 Ir": 12}}, "known_errors": ["Against 9 binding energies of H, O and small molecules on Ru, Rh and Ir, derived from measurements, the mean absolute error was 0.33 eV (29% of the mean size) in rev-vdW-DF2, 0.49 (43%) in r²SCAN+rVV10, 0.33 (29%) in optB88-vdW and 0.29 (25%) in RPBE. In rev-vdW-DF2, all of them were too strong. RPBE's error is mostly that of NH₃ and two alkanes, which it binds too weakly or not at all. In rev-vdW-DF2, 7 differences between them of over 0.2 eV (0.61 on average) were 25% off, and 100% had the right sign. So rev-vdW-DF2 missed our pass mark (0.2 eV and 25%, with differences under 50% off and 85% right in sign). Trends between faces are barely tested. No measured case had a halogen, a precursor or a large ligand, or was on Mo or a compound.", "In all 26 whole reactions that were checked against tabulated enthalpies (of metal halides, carbonyls and RuO₄), all four methods put the way from the gaseous precursor to the film too far uphill, by a mean 1.6 to 1.9 eV a molecule (47% to 57% of the mean size). Their spread doesn't show this error, and how it's shared among the steps is unknown.", "That check is of clean faces. Among spectators only two values were checked, water's binding among O on Ru and CO's barrier to burning among O on Rh (with 0.44 of a layer, against the measured 0.5), and the mean absolute error was 0.18 eV (20% of the mean size) in rev-vdW-DF2, 0.33 (37%) in r²SCAN+rVV10, 0.18 (21%) in optB88-vdW and 0.27 (30%) in RPBE. These are too few for a pass.", "A lower arrangement may exist. A fragment that is no step's reactant has seldom had such a start.", "Of 161 random states and tops on covered faces, a search twice as long from another seed found one lower by over 0.1 eV for 29 (18%), by 1.12 eV at most, and only a higher one for 25. It found one for 1 of the 2 that had none.", "In 14 random cases with no spin in the narrower cells, VASP's r²SCAN+rVV10 gave the saddles' heights over their two ends within 0.008 eV of this program's on average (1.0% of their mean size), and 0.04 eV at worst."], "search": "The learned potential PET-MAD relaxed 56 starts, and then 48 changes to the lowest. The starts brought the free molecule down onto the layer or into a hole in it, or took its poses from the clean face, so a lower form may lie behind a barrier. Another learned potential relaxed the lowest again. DFT relaxed 6 of the proposed structures. The given state is from one that was taken from the path of a step.", "reaction": "IrCp(CO)2(g) → IrCp(CO)2*", "its_energy_eV": {"covered": {"rev-vdW-DF2": -2.33, "r²SCAN+rVV10": -2.88, "optB88-vdW": -2.29, "RPBE": -0.26, "range": "2.62 eV, 135% of their mean size (0.59 eV without RPBE)", "signs": "agree"}, "clean": {"rev-vdW-DF2": -3.55, "r²SCAN+rVV10": -4.08, "optB88-vdW": -3.45, "RPBE": -1.36}}, "rise_from_the_clean_face_eV": {"rev-vdW-DF2": 1.22, "r²SCAN+rVV10": 1.2, "optB88-vdW": 1.16, "RPBE": 1.1, "range": "0.12 eV, 10% of their mean size (0.06 eV without RPBE)", "signs": "agree"}, "entrance": "PET-MAD pressed the molecule through the layer onto the slab and lifted it off in several ways, and DFT relaxed only the highest point of the lowest one or two, with the height of its centre held and springs that keep its bonds from stretching far, which can raise it. A point whose layer then moved by over 0.8 Å is passed over, so the easiest way in may be lower. It lay 3.0 Å from the slab, and at -0.48 eV against the free molecule in rev-vdW-DF2. So no clear barrier over the gas was seen, but the potential may hide one further in.", "in_rev-vdW-DF2": {"bonded": "Ir to 3 Ir; C to 1 Ir (×2)", "bonded_on_the_clean_face": "Ir to 3 Ir; C to 1 Ir (×5)", "bonds_to_the_slab_Å": {"Ir1–Ir(s)": [2.62, 2.74, 2.75], "C12–Ir(s)": [1.97], "C14–Ir(s)": [1.96]}, "own_bonds_Å": {"Ir1–C2": 2.25, "Ir1–C4": 2.25, "C2–C4": 1.43, "Ir1–C6": 2.29, "C4–C6": 1.44, "Ir1–C8": 2.29, "C6–C8": 1.43, "Ir1–C10": 2.25, "C2–C10": 1.44, "C8–C10": 1.43, "Ir1–C12": 2.1, "C12–O13": 1.18, "Ir1–C14": 2.11, "C14–O15": 1.18}, "bader_charge_e": 0.24, "bader_charges_e": {"Ir1": 0.47, "C2": -0.07, "C4": -0.07, "C6": -0.07, "C8": -0.07, "C10": -0.07, "C12": 0.84, "O13": -1.07, "C14": 0.84, "O15": -1.07}, "work_function_eV": {"the_layer_alone": 6.26, "with_it": 5.21}, "wavenumbers_cm-1": "40 54 68 80 100 110 112 131 242 248 285 297 311 380 413 433 483 485 529 547 567 805 809 828 837 871 923 927 989 991 1038 1044 1102 1239 1323 1329 1395 1403 1816 1834 3143 3144 3152 3158 3164", "to_the_nearest_spectators_Å": ["H9–O(l) 2.50", "O15–O(l) 2.79", "O13–O(l) 2.80"], "structure_Å": "Ir1 0.00 0.00 2.18; C2 0.05 0.03 4.42; H3 0.10 0.98 4.95; C4 -1.15 -0.64 4.00; H5 -2.16 -0.29 4.16; C6 -0.78 -1.83 3.30; H7 -1.46 -2.55 2.85; C8 0.65 -1.90 3.27; H9 1.25 -2.68 2.80; C10 1.16 -0.74 3.95; H11 2.21 -0.49 4.07; C12 -1.38 1.58 2.03; O13 -1.82 2.26 2.89; C14 1.43 1.54 2.04; O15 1.90 2.19 2.91; Ir(s) 0.01 -1.17 -0.17; Ir(s) -1.38 1.16 0.11; Ir(s) 1.41 1.15 0.11; O(l) 0.01 -4.21 1.25; O(l) 4.05 2.77 1.23; O(l) -4.02 2.77 1.24"}, "notes": ["IrCp(CO)2* is bound differently on the clean face (Ir to 3 Ir; C to 1 Ir (×5)), so the two faces' values are of unlike states."], "doubts": ["Some of these results are doubtful; see the notes after them."], "notes_on_the_results": {"doubts": ["IrCp(CO)2* on the clean face has a ring that lies on the slab, and holds its Ir by only one carbon, so it's well on the way to splitting."]}, "run_times": ["a search for a fragment's layers with the learned potential PET-MAD (179 atoms): 2,130 s on 16 vCPUs (AMD EPYC).", "anneals by molecular dynamics, and relaxations with a learned potential, and not DFT (162 atoms): 146 s on one shared H100.", "relaxations with a learned potential, and not DFT, 2 runs (162 to 177 atoms): 1 to 3 s each on one shared H100.", "rev-vdW-DF2 relaxation of a slab in our DFT code, 10 runs (162 to 177 atoms): 179 to 2,457 s each on 16 vCPUs (AMD EPYC, Intel Xeon).", "a run of our DFT code that needed more memory, 5 runs (162 to 177 atoms): 199 to 470 s each on 16 vCPUs (AMD EPYC, Intel Xeon).", "rev-vdW-DF2 single point on a slab in our DFT code, with a search for lower electronic states, 5 runs (162 to 177 atoms): 723 to 1,369 s each on 32 vCPUs (AMD EPYC, Intel Xeon).", "a search for a fragment's poses with the learned potential PET-MAD (165 atoms): 2,507 s on 16 vCPUs (AMD EPYC).", "a search for a fragment's poses among spectators with the learned potential PET-MAD (177 atoms): 2,123 s on 16 vCPUs (Intel Xeon).", "r²SCAN+rVV10 single point on a slab in our DFT code, with a search for lower electronic states, 4 runs (162 to 177 atoms): 582 to 1,453 s each on 16 vCPUs (AMD EPYC, Intel Xeon).", "optB88-vdW single point on a slab in our DFT code, with a search for lower electronic states, 4 runs (162 to 177 atoms): 216 to 395 s each on 16 vCPUs (AMD EPYC).", "RPBE single point on a slab in our DFT code, with a search for lower electronic states, 4 runs (162 to 177 atoms): 201 to 418 s each on 16 vCPUs (AMD EPYC, Intel Xeon).", "rev-vdW-DF2 single point on a slab in our DFT code, with a search for lower electronic states, 2 runs (162 atoms): 91 to 308 s each on 16 vCPUs (AMD EPYC, Intel Xeon).", "rev-vdW-DF2 force constants of an adsorbate by finite differences in our DFT code, 3 runs (177 atoms): 2,001 to 5,544 s each on 16 vCPUs (AMD EPYC, Intel Xeon).", "rev-vdW-DF2 relaxation with a molecule's height held in our DFT code, with the learned potential PET-MAD choosing the steps (177 atoms): 702 s on 16 vCPUs (Intel Xeon)."]}